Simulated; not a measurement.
{"formula": "CuFe2O4", "space_group": "Imma", "property": "relaxed structure and ground state", "method": {"name": "r²SCAN+rVV10", "program": "dft", "in_general": "The crystal is relaxed with density functional theory in a plane-wave PAW code, using r²SCAN+rVV10, with spin. That is r²SCAN, a meta-GGA functional, with the nonlocal rVV10 term for dispersion forces. DFT starts from a learned potential's guess (PET-MAD or PET-OMat) where that lies near the starting structure, and from the starting structure too where the guess goes far. A few collinear magnetic orders are tried wherever a moment survives, and the relaxation keeps the starting symmetry unless such an order lowers it. All this is at 0 K, for perfectly ordered crystals, without zero-point energy, spin–orbit coupling or a Hubbard U.", "caveats": ["r²SCAN binds monovalent Cu in oxides too weakly against divalent Cu and the metal, by about 0.1 eV for each Cu atom in our test against measurement. So it makes Cu₂O unstable against CuO and Cu, though the real one is stable.", "CuFe₂O₄ is a mostly inverse spinel, cubic when quenched and tetragonal when cooled slowly, with Cu and Fe mixed on the octahedral sites. This is an ordered model of the wholly inverse one, in Imma."]}, "notes": ["r²SCAN binds monovalent Cu in oxides too weakly against divalent Cu and the metal, by about 0.1 eV for each Cu atom in our test against measurement. So it makes Cu₂O unstable against CuO and Cu, though the real one is stable."], "structure": {"cell": {"a": 5.759, "b": 5.734, "c": 8.79}, "sites": [["Cu", "4a", 0, 0, 0], ["Fe", "4c", 0.25, 0.25, 0.25], ["Fe", "4e", 0, 0.25, 0.6114], ["O", "8h", 0, 0.0134, 0.2661], ["O", "8i", 0.2323, 0.25, 0.0139]], "relaxed_in": "r²SCAN+rVV10", "starting_structure": "a guess, made by putting its elements into the structure of NiFe2O4 from the Materials Project", "before_relaxation": {"space_group": "Imma", "cell": {"a": 5.936, "b": 5.939, "c": 8.341}, "sites": [["Cu", "4a", 0, 0, 0], ["Fe", "4c", 0.25, 0.25, 0.25], ["Fe", "4e", 0, 0.25, 0.6225], ["O", "8h", 0, 0.0135, 0.2477], ["O", "8i", 0.2404, 0.25, 0.0084]]}}, "values": {"volume_Å3_per_atom": 10.37, "density_g_per_cm3": 5.47, "formation_energy_eV_per_atom": -1.436, "cohesive_energy_eV_per_atom": 5.06, "band_gap_eV": 0.53, "least_direct_gap_eV": 0.58, "magnetic_order": "ferrimagnetic", "net_spin_moment_μB_per_formula_unit": 1.0, "largest_atomic_spin_moment_μB": 3.79}, "notes_on_the_results": {"notes": ["Relaxed CuFe₂O₄: space group Imma, 14 atoms in the primitive cell, 10.37 Å³ per atom, 5.47 g/cm³", "Neighbours: Cu has 6 O (4 at 1.96 and 2 at 2.34 Å) [CuO₆ octahedron, uneven bonds, angles 85 to 95°]. Fe1 has 6 O (4 at 1.98 and 2 at 2.08 Å) [FeO₆ octahedron, angles 86 to 94°]. Fe2 has 4 O (2 at 1.85 and 2 at 1.89 Å) [FeO₄ tetrahedron]. O1 has 3 Fe (1 at 1.85 and 2 at 1.98 Å) and 1 Cu at 2.34 Å. O2 has 2 Fe at 1.89 and 2.08 Å and 2 Cu at 1.96 Å. The shortest Cu–Cu distance is 2.87 Å, Fe–Fe 2.88 Å and Cu–Fe 2.99 Å.", "Formation energy: −1.436 eV per atom, from fcc Cu (space group Fm-3m), ferromagnetic bcc Fe (space group Im-3m) and O₂ molecules.", "Magnetism: ferrimagnetic, with a net moment of 1.00 μB per formula unit (μ₀M = 0.161 T). Spins are parallel out to 2.99 Å, and opposed in all of the Cu–Fe2 pairs at 3.36 Å and in all of the Fe1–Fe2 pairs at 3.43 Å. The moments within atomic spheres, whose radii are about 0.4 of each atom's shortest bond and so grow with it, are Cu 0.61, Fe1 3.79, Fe2 −3.51, O1 0.06, O2 0.09 μB.", "This is the lowest state found from 28 collinear starts. On the structure relaxed from parallel spins, rougher runs with fewer k-points give the states these energies in meV per Cu or Fe atom, by the share of pairs that are opposed: this order (none of Fe1–Fe1 at 2.92 Å, none of Fe2–Fe2 at 3.44 Å, all of Fe1–Fe2 at 3.46 Å and none of Fe2–Fe2 at 3.85 Å), −201; none of Fe1–Fe1 at 2.92 Å, all of Fe2–Fe2 at 3.44 Å, 2/3 of Fe1–Fe2 at 3.46 Å and none of Fe2–Fe2 at 3.85 Å, −137; none of Fe1–Fe1 at 2.92 Å, half of Fe2–Fe2 at 3.44 Å, 2/3 of Fe1–Fe2 at 3.46 Å and all of Fe2–Fe2 at 3.85 Å, −128; all of Fe1–Fe1 at 2.92 Å, none of Fe2–Fe2 at 3.44 Å, half of Fe1–Fe2 at 3.46 Å and all of Fe2–Fe2 at 3.85 Å, −121; parallel on Fe1 and Fe2 with Cu opposed, 0. With each relaxed and with the full k-points, this state lies 217 meV per Cu or Fe atom below the state whose large Fe spins are parallel. The list leaves out further states, from −174 up.", "Band gap (r²SCAN+rVV10): 0.53 eV, indirect, from a point near k = (0.39, 0, 0) to Γ. Both edges belong to the minority spin. The least direct gap within one spin is 0.58 eV, at Γ. Here k is in the reciprocal axes of the conventional cell."]}, "run_times": {"this_calculation": ["The learned potential PET-OMat, first guess at the structure, which DFT may not use (14 atoms): 7 s on 4 vCPUs (AMD EPYC).", "r²SCAN+rVV10 single point, 12 runs (14 atoms): from 7 s (72 k-points, spin-polarised, light settings) to 28 s (108 k-points, spin-polarised, light settings) on 4 vCPUs, summing to 2.7 min.", "r²SCAN+rVV10 single point, 21 runs (spin-polarised): from 6 s (28 atoms, 36 k-points, light settings) to 42 s (28 atoms, 64 k-points, light settings) on 16 vCPUs, summing to 4.9 min.", "r²SCAN+rVV10 relaxation (14 atoms, 5×5×5 k-mesh, spin-polarised, 6 steps): 91 s on 16 vCPUs (AMD EPYC).", "r²SCAN+rVV10 single point (14 atoms, 72 k-points, spin-polarised, light settings): 16 s on 4 vCPUs (AMD EPYC).", "r²SCAN+rVV10 relaxation (14 atoms, 5×5×5 k-mesh, spin-polarised, 6 steps): 7 s on 16 vCPUs (AMD EPYC).", "r²SCAN+rVV10 single point with band energies, 2 runs (14 atoms, 300 k-points, spin-polarised): 9 s (bands at 19 k-points) and 20 s (bands at 143 k-points) on 16 vCPUs.", "Together these used 2.1 vCPU-hours."]}}